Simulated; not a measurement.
{"formula": "Ba(OH)Br", "space_group": "Pnma", "property": "elastic stiffness", "method": {"name": "r²SCAN, from the stresses under strains of about 1% with the atoms relaxed, at 0 K", "program": "dft", "known_error": "In our tests of r²SCAN on semiconductors and insulators without moments, the bulk modulus was typically 6% from the measured one (167 crystals), and the shear modulus 4%, mostly too high (57)."}, "notes": ["The constants are the independent ones, in Voigt's notation, with x along a and y in the plane of a and b.", "The first three moduli are a polycrystal's, as Hill's means of Reuss's and Voigt's bounds, and they give the sound speeds and the Debye temperature. The hydrostatic bulk modulus is a single crystal's, in the limit of zero pressure. The minimum conductivity is Cahill's estimate of what vibrations alone would carry in the same solid fully disordered, at high temperature, and isn't the crystal's.", "An elastically stable crystal can still have unstable vibrations.", "The remaining notes are on the crystal's structure and ground state.", "The gap in r²SCAN is typically 20 to 30% too narrow, by our tests."], "values": {"bulk_modulus_GPa": 25.0, "shear_modulus_GPa": 11.1, "young_modulus_GPa": 29.1, "poisson_ratio": 0.31, "elastically_stable": true, "elastic_constants_GPa": {"C11": 50.1, "C12": 16.8, "C13": 16.0, "C22": 58.7, "C23": 17.4, "C33": 27.7, "C44": 9.3, "C55": 11.3, "C66": 9.0}, "density_g_per_cm3": 4.43, "hydrostatic_bulk_modulus_GPa": 23.6, "bulk_modulus_bounds_GPa": [23.6, 26.3], "shear_modulus_bounds_GPa": [10.6, 11.7], "universal_anisotropy_index": 0.64, "bulk_over_shear_modulus": 2.24, "young_moduli_along_x_y_z_GPa": [39.9, 46.7, 19.9], "linear_compressibilities_along_x_y_z_per_TPa": [9.27, 6.47, 26.7], "longitudinal_sound_speed_km_per_s": 3.0, "transverse_sound_speed_km_per_s": 1.58, "mean_sound_speed_km_per_s": 1.77, "debye_temperature_K": 188, "minimum_lattice_thermal_conductivity_W_per_m_K": 0.44}, "structure": {"cell": {"a": 7.606, "b": 4.391, "c": 10.523}, "sites": [["Ba", "4c", 0.1966, 0.25, 0.0919], ["O", "4c", 0.3612, 0.25, 0.4624], ["H", "4c", 0.2645, 0.25, 0.4032], ["Br", "4c", 0.4654, 0.25, 0.8227]], "relaxed_in": "r²SCAN", "starting_structure": "a calculated one from the Materials Project"}, "ground_state": {"method": "r²SCAN", "program": "dft", "energy_above_hull_meV_per_atom": 0, "magnetic_order": "none"}, "run_times": {"this_property": ["r²SCAN relaxation in a fixed cell for the elastic constants, 7 runs (16 atoms, 60 k-points): from 9 s (4 steps) to 17 s (5 steps) on 16 vCPUs (AMD EPYC), summing to 93 s."]}}